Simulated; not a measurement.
{"formula": "ZrNiBi", "space_group": "F-43m", "property": "surface energy and work function", "of": {"face": "(1 0 0)", "termination": "half a plane of Ni, with ZrBi at 1.56 Å beneath it as cut"}, "method": {"name": "r²SCAN on a slab", "program": "dft", "known_error": "In our r²SCAN tests, work functions were 0.2 eV too low on average and up to 0.7 (37 faces of 16 crystals), and five elements' mean surface energies within 21% of measurement; compounds' are untested."}, "notes": ["The slab has no spin, so any moment that Ni would take up at the face is left out.", "The surface stress is rough: in our test on one face of a metal, it went from 0.8 to 1.9 N/m with the mesh and the thickness.", "The cut leaves half of one plane on each side, and a face that ends in a whole plane can have very different values.", "The cut breaks 10.3 Ni–Bi (2.70 Å), 10.3 Zr–Bi (3.12 Å) and 10.3 Zr–Ni (2.70 Å) bonds per nm², for the two new faces together.", "The slab is bare and stoichiometric. A learned potential (PET-OMat) chose its cut and starting positions, from which r²SCAN relaxed it. A reconstruction may have been missed, and no other thickness was tried.", "The values leave out spin–orbit coupling.", "The remaining notes are on the crystal's structure and ground state.", "A real form can lie above another if it is made at high pressure or temperature. DFT can also misrank two forms, as r²SCAN puts rutile above anatase, and hcp Co above bcc."], "structure": {"cell": {"a": 6.24}, "sites": [["Zr", "4a", 0, 0, 0], ["Ni", "4c", 0.25, 0.25, 0.25], ["Bi", "4b", 0.5, 0.5, 0.5]], "relaxed_in": "r²SCAN", "starting_structure": "a calculated one from the Materials Project", "slab": {"atoms": 30, "thickness_A": 15.6, "surface_cell": {"a": 6.24, "b": 6.24, "gamma": 90.0}}}, "values": {"surface_energy_J_per_m2": 1.02, "work_function_eV": 3.95, "tensile_surface_stress_averaged_over_directions_N_per_m": 1.2, "outer_atoms_move_out_from_slab_middle_A": {"Ni": -0.51}}, "ground_state": {"method": "r²SCAN", "program": "dft", "energy_above_hull_meV_per_atom": 88, "magnetic_order": "none"}, "notes_on_the_results": {"notes": ["Another cut of this face gives 1.16 J/m², as the mean of its two sides.", "The remaining notes are on the crystal's structure and ground state.", "Another structure of this formula, one from Alexandria in space group Pmma, lies 43 meV per atom below the crystal."]}, "run_times": {"this_property": ["The learned potential PET-OMat, first guess at the structure, which DFT may not use (3 atoms): 9 s on 4 vCPUs (AMD EPYC).", "The learned potential PET-OMat, screening and relaxations of candidate slabs, 3 runs (at most 112 atoms): from 26 s (1 face) to 2.2 min (7 faces) on 16 vCPUs (AMD EPYC), summing to 3.2 min.", "r²SCAN relaxation in a fixed cell, 4 runs (cell with vacuum): from 14 s (12 atoms, 81 k-points, 4 steps) to 74 s (30 atoms, 36 k-points, 5 steps) on 16 vCPUs (AMD EPYC), summing to 3.0 min.", "r²SCAN single point, 3 runs (cell with vacuum): from 47 s to 51 s (both of those: 30 atoms, 81 k-points) on 16 vCPUs (AMD EPYC), summing to 2.4 min.", "r²SCAN single point, 4 runs: from 26 s (12 atoms, 169 k-points, cell with vacuum) to 1.7 min (3 atoms, 3,510 k-points) on 4 vCPUs (AMD EPYC), summing to 3.6 min.", "Together these used 2.6 vCPU-hours.", "These runs were for 4 cuts of its faces together."]}}